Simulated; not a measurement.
{"formula": "Y4Bi3Te", "space_group": "I4/mmm", "property": "Bader charges", "method": {"name": "r²SCAN+rVV10, with Bader's analysis of the density", "program": "our DFT code", "known_error": "In our tests on over 100 crystals, our DFT code's and VASP's mean charges of an element differed by 0.01 e in the median, and by about 0.3 e at most, in perchlorates, where our DFT code's match a calculation with all the electrons."}, "notes": ["A Bader charge is not an oxidation state: in a salt it's usually smaller, and in an alloy it also counts how the atoms share the space.", "Our own script averages the atoms' charges, and gives any maximum of the density on a bond between two like atoms of a non-metal or metalloid to those atoms.", "Electrons between the atoms, as in an electride, count as an atom's unless the density has a maximum there.", "The values leave out spin–orbit coupling."], "values": {"mean_charges_e": {"Y": 1.7, "Bi": -1.76, "Te": -1.51}, "mean_basin_volumes_Å3": {"Y": 17.4, "Bi": 44.4, "Te": 42.0}}, "structure": {"cell": {"a": 6.257, "c": 12.502}, "sites": [["Y", "4c", 0, 0.5, 0], ["Y", "4e", 0, 0, 0.2481], ["Bi", "2a", 0, 0, 0], ["Bi", "4d", 0, 0.5, 0.25], ["Te", "2b", 0, 0, 0.5]], "relaxed_in": "r²SCAN+rVV10", "starting_structure": "a calculated one from the Alexandria database"}, "ground_state": {"method": "r²SCAN+rVV10", "program": "our DFT code", "energy_above_hull_meV_per_atom": 0, "magnetic_order": "none"}, "run_times": {"this_property": ["Our DFT code, r²SCAN+rVV10 single point with Bader charges (8 atoms, 392 k-points): 26 s on 4 vCPUs (AMD EPYC)."]}}